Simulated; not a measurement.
{"formula": "In6SnBi", "space_group": "P4/mmm", "property": "orbital make-up of the electronic states", "method": {"name": "r²SCAN, with Löwdin's projections of the states", "program": "our DFT code", "known_error": "In our tests on 61 crystals, our DFT code and VASP agreed within 0.05 eV on a centre and 1 point on a share nine times in ten, but another choice of orbitals often changes a share by 10 to 60% of itself, and typically moves a centre by 0.1 eV, or by 0.3 for an early metal's d and 0.7 for a metal's p."}, "notes": ["Our DFT code projects the states on free atoms' orbitals, made orthogonal by Löwdin's method, and our own script averages over energy, so counts and shares are approximate.", "A shell's centre is the mean energy of the middle 80% of its filled states, over all its element's atoms, and its marks are the means around their 10% and 90% points. Its count includes its share of the bonds, so a formally empty shell has one too.", "Energies are from the Fermi level, and states are counted down to −17 eV. A shell may have gaps between its marks, so its centre is a mean and needn't be a level. Weight in a distant band can pull a mark far out, and the centre too.", "Densities of states are of both spins, and are converged to about 5%, except beside narrow peaks and in dips. Those at the Fermi level are averaged over about 0.1 eV, so beside a steep edge they take in its tail.", "The rest of the states lies in shells that aren't named, such as most elements' outer s, or in no orbital, as between the atoms.", "These states are calculated without spin–orbit coupling, which would split Bi 6p, In 5p and Sn 5p.", "The remaining notes are on the crystal's structure and ground state.", "r²SCAN puts grey tin, the reference for Sn, about 0.1 eV per atom too far below white tin, the metal (against the real difference in Mehl et al., arXiv:2010.07168). So a metal's formation energy can be about 0.1 eV too high for each Sn atom, as our fit to measured intermetallics also finds, with a wide scatter. That changes its energy above the hull only where elemental Sn is a competing phase."], "structure": {"cell": {"a": 4.971, "c": 8.866}, "sites": [["In", "1a", 0, 0, 0], ["In", "1b", 0, 0, 0.5], ["In", "4i", 0, 0.5, 0.2439], ["Sn", "1c", 0.5, 0.5, 0], ["Bi", "1d", 0.5, 0.5, 0.5]], "relaxed_in": "r²SCAN", "starting_structure": "a calculated one from the Alexandria database"}, "values": {"filled_shells": {"In 5s": {"electrons_per_atom": 1.4, "centre_eV": -4.41, "lower_mark_eV": -7.9, "upper_mark_eV": -0.9}, "In 5p": {"electrons_per_atom": 1.6, "centre_eV": -3.72, "lower_mark_eV": null, "upper_mark_eV": -0.7}, "Sn 5s": {"electrons_per_atom": 1.6, "centre_eV": -6.53, "lower_mark_eV": -9.3, "upper_mark_eV": -2.2}, "Sn 5p": {"electrons_per_atom": 2.3, "centre_eV": -2.99, "lower_mark_eV": -7.0, "upper_mark_eV": -0.4}, "Bi 6s": {"electrons_per_atom": 1.8, "centre_eV": -10.63, "lower_mark_eV": -11.8, "upper_mark_eV": -4.4}, "Bi 6p": {"electrons_per_atom": 3.0, "centre_eV": -2.79, "lower_mark_eV": -6.6, "upper_mark_eV": -0.5}}, "states_at_the_fermi_level_per_eV_per_atom": 0.44, "mean_states_per_eV_per_atom_in_ranges_from_the_fermi_level": {"−1.5 to 0 eV": 0.47, "−0.3 to 0 eV": 0.45, "0 to 0.3 eV": 0.5, "0 to 1.5 eV": 0.48}, "shares_at_the_fermi_level_percent": {"In 5p": 40, "In 5s": 25, "Sn 5p": 16, "Bi 6p": 13, "Sn 5s": 2, "Bi 6s": 1, "the rest": 3}, "states_at_the_fermi_level_per_eV_per_atom_of_its_element": {"In 5s": 0.15, "In 5p": 0.24, "Sn 5s": 0.068, "Sn 5p": 0.56, "Bi 6s": 0.038, "Bi 6p": 0.48}}, "ground_state": {"method": "r²SCAN", "program": "our DFT code", "energy_above_hull_meV_per_atom": 86, "magnetic_order": "none"}, "notes_on_the_results": {"notes": ["Part of In 5p lies far down, among the s bands, which pull its lower mark down to −9.0 eV, so that isn't given as a value.", "Within 1.5 eV of the Fermi level the density of states, per eV and atom and averaged over about 0.1 eV, is lowest (0.41) at +1.00 eV."]}, "run_times": {"this_property": ["Our DFT code, r²SCAN single point with density of states (8 atoms, 196 k-points, 1,352-point k-mesh for the density of states): 16 s on 16 vCPUs (AMD EPYC)."]}}